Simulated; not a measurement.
{"formula": "Y2S3", "space_group": "P2_1/m", "property": "Seebeck coefficient against doping and temperature", "of": {"carriers": "electrons"}, "method": {"name": "Boltzmann equation at a constant relaxation time, on HSE06's bands with spin–orbit coupling, as our own script fitted them to its levels and r²SCAN's", "program": "The DFT code and BoltzTraP2 26.3.1", "known_error": "In our only tests with gaps over 1 eV in r²SCAN, on three oxides and TiCoSb, whose gaps reach 2.2 eV, it fell short of all 14 measured coefficients, typically by a third. Our checks add no k-points between the lines that a note describes, so a value can occasionally be off by several times what they show, above all where many bands cross near an edge, as in a supercell."}, "notes": ["Each mass is that of one parabolic band with as many electrons and the same conductivity or Seebeck coefficient.", "While one sign of carrier conducts, the coefficient depends on how the relaxation time changes with energy, and not on its length. The second set of values has scattering in proportion to the density of states, which in doped crystals missed measurements by more, nearly always falling short, and sometimes had the wrong sign.", "The highest power factor is sought among the dopings of 10¹⁷ to 10²¹ per cm³ that give the coefficient the carriers' own sign, and leave the Fermi level within 0.5 eV of the gap.", "Doping only moves the Fermi level in the static crystal's bands, which is crude at 10²¹ per cm³. Phonon drag and polarons are left out, and whether the crystal can be so doped or so heated isn't calculated.", "The remaining notes are on the crystal's structure and ground state.", "A real form can lie above another if it is made at high pressure or temperature. DFT can also misrank two forms, as r²SCAN puts rutile above anatase, and hcp Co above bcc.", "The gap in r²SCAN is typically 20 to 30% too narrow, by our tests."], "caution": "Some of these results are doubtful; see the notes after them.", "values": {"net_doping_per_cm3": [1e+18, 1e+19, 1e+20, 1e+21], "seebeck_coefficient_microvolt_per_K": {"300 K": [-455, -260, -92, -20], "600 K": [-546, -349, -167, -45], "900 K": [-604, -406, -217, -69]}, "seebeck_coefficient_with_scattering_by_density_of_states_microvolt_per_K": {"300 K": [-407, -215, -54, -14], "600 K": [-492, -296, -114, -24], "900 K": [-547, -350, -163, -34]}, "seebeck_coefficient_by_axis_microvolt_per_K": {"best conducting": {"300 K": [-467, -272, -104, -22], "600 K": [-562, -365, -181, -47], "900 K": [-618, -420, -229, -69]}, "second": {"300 K": [-442, -246, -57, 10], "600 K": [-502, -304, -108, -28], "900 K": [-545, -347, -154, -71]}, "third": {"300 K": [-397, -200, -38, null], "600 K": [-487, -291, -124, null], "900 K": [-549, -352, -170, null]}}, "conductivity_over_relaxation_time_1e18_per_ohm_m_s": {"300 K": [0.039, 0.38, 3.2, 20], "600 K": [0.032, 0.31, 2.8, 19], "900 K": [0.027, 0.27, 2.5, 19]}, "conductivity_over_relaxation_time_by_axis_1e18_per_ohm_m_s": {"best conducting": {"300 K": [0.078, 0.78, 7.3, 55], "600 K": [0.071, 0.71, 6.8, 54], "900 K": [0.066, 0.66, 6.3, 51]}, "second": {"300 K": [0.03, 0.29, 2.1, 3.0], "600 K": [0.019, 0.19, 1.4, 3.2], "900 K": [0.013, 0.13, 1.0, 3.5]}, "third": {"300 K": [0.0088, 0.08, 0.32, null], "600 K": [0.0044, 0.042, 0.28, null], "900 K": [0.0029, 0.028, 0.23, null]}}, "fermi_level_above_the_conduction_band_bottom_eV": {"300 K": [-0.07, -0.01, 0.09, 0.37], "600 K": [-0.21, -0.08, 0.06, 0.36], "900 K": [-0.36, -0.18, 0.01, 0.35]}, "conductivity_mass_in_electron_masses": {"300 K": [0.73, 0.74, 0.87, 1.4], "600 K": [0.89, 0.9, 1.0, 1.5], "900 K": [1.0, 1.0, 1.1, 1.5]}, "seebeck_mass_in_electron_masses": {"300 K": [0.74, 0.74, 0.7, 0.67], "600 K": [0.75, 0.75, 0.77, 0.76], "900 K": [0.78, 0.78, 0.8, 0.78]}, "highest_power_factor_over_relaxation_time_1e10_W_per_m_K2_s": {"300 K": 3.3, "600 K": 8.0, "900 K": 13}, "doping_at_that_power_factor_per_cm3": {"300 K": 4e+19, "600 K": 1e+20, "900 K": 3e+20}, "seebeck_coefficient_at_that_power_factor_microvolt_per_K": {"300 K": -158, "600 K": -142, "900 K": -151}, "gap_of_these_bands_eV": 2.38}, "structure": {"cell": {"a": 10.201, "b": 4.033, "c": 17.646, "beta": 98.63}, "sites": [["Y", "2e", 0.013, 0.25, 0.101], ["Y", "2e", 0.3112, 0.25, 0.4798], ["Y", "2e", 0.3126, 0.25, 0.7796], ["Y", "2e", 0.3757, 0.25, 0.0699], ["Y", "2e", 0.6702, 0.25, 0.7185], ["Y", "2e", 0.9513, 0.25, 0.3852], ["S", "2e", 0.1323, 0.25, 0.9687], ["S", "2e", 0.1816, 0.25, 0.3184], ["S", "2e", 0.2306, 0.25, 0.6273], ["S", "2e", 0.4484, 0.25, 0.9248], ["S", "2e", 0.4928, 0.25, 0.2319], ["S", "2e", 0.5491, 0.25, 0.5757], ["S", "2e", 0.7897, 0.25, 0.8687], ["S", "2e", 0.8619, 0.25, 0.2177], ["S", "2e", 0.8844, 0.25, 0.5327]], "relaxed_in": "r²SCAN", "starting_structure": "a measured one from the Crystallography Open Database"}, "ground_state": {"method": "r²SCAN", "program": "dft", "energy_above_hull_meV_per_atom": 9, "magnetic_order": "none"}, "notes_on_the_results": {"notes": ["The bands are r²SCAN's, corrected by a fit to HSE06's own levels at 35 k-points. Near the edges the fit misses a point that is left out of it by about 2 meV, on average.", "The bands have a gap of 2.38 eV, against a gap of 1.87 eV in r²SCAN with spin–orbit coupling.", "The sums count the calculated bands' states within 1.2 eV of the band edges, with BoltzTraP2's limit on the Fermi function's argument (fd._FD_XMAX) set to 60. For the second set, our script finds the mean squared velocity at each energy in bins of 0.005 meV, on up to eight randomly shifted k-meshes.", "BoltzTraP2 interpolated the bands from 336 k-points that symmetry leaves distinct, and misses further points near the edges by about 1 meV. The crystal's lattice planes lie up to 17.4 Å apart, so each k-point near a band edge was put on a line of 16 across the zone, at right angles to those planes. As a check, the sums were repeated with lines of half as many, and with a Fourier series that is smoother from one line to the next, each time with other random shifts. That changes the given tables of Seebeck coefficients and conductivities by 5% or less, with a coefficient's size taken as at least 86 μV/K and at most 500. The values along an axis are null wherever it conducts under 2% as well as the best, since the fit's errors of a few meV can exceed the bands' own dispersion along it.", "The values without an axis are for grains of all orientations side by side. In so low a symmetry the axes are the conductivity's principal ones, which are found anew at each doping and temperature. It can conduct under 5% as well along the third as it does at best, so the coefficient there is of little use.", "The remaining notes are on the crystal's structure and ground state.", "The crystal lies 9 meV per atom above another structure of this formula, one built by analogy with a form of Tm₂S₃, in space group Ia-3."]}, "run_times": {"this_property": ["r²SCAN+SOC single point with band energies, 5 runs (30 atoms, 16 k-points): from 21 s (bands at 4 k-points) to 99 s (bands at 62 k-points) on 16 vCPUs (AMD EPYC), summing to 3.8 min.", "Gaussian-process model of a hybrid's correction to the bands, 3 runs: 1 to 2 s each on 4 vCPUs (AMD EPYC), summing to 4 s.", "HSE06+SOC single point with band energies, 5 runs (30 atoms, 8 k-points, bands at 6 k-points, light settings): 2.6 to 3.3 min each on 32 vCPUs (AMD EPYC), summing to 15 min.", "r²SCAN+SOC single point with band energies, 5 runs (30 atoms, 16 k-points, bands at 53 k-points): 84 s to 4.0 min each on 16 vCPUs (Intel Xeon), summing to 13 min.", "BoltzTraP2, band interpolation and Boltzmann transport, 3 runs (30 atoms, 20 bands): from 8 s (172 irreducible k-points) to 24 s (336 irreducible k-points) on 4 vCPUs (AMD EPYC), summing to 52 s.", "Together these used 13 vCPU-hours."]}}